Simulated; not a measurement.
{"formula": "La5Al4", "space_group": "C2/m", "property": "orbital make-up of the electronic states", "method": {"name": "r²SCAN, with Löwdin's projections of the states", "program": "our DFT code", "known_error": "In our tests on 61 crystals, our DFT code and VASP agreed within 0.05 eV on a centre and 1 point on a share nine times in ten, but another choice of orbitals often changes a share by 10 to 60% of itself, and typically moves a centre by 0.1 eV, or by 0.3 for an early metal's d and 0.7 for a metal's p."}, "notes": ["Our DFT code projects the states on free atoms' orbitals, made orthogonal by Löwdin's method, and our own script averages over energy, so counts and shares are approximate.", "A shell's centre is the mean energy of the middle 80% of its filled states, over all its element's atoms, and its marks are the means around their 10% and 90% points. Its count includes its share of the bonds, so a formally empty shell has one too.", "Energies are from the Fermi level, and states are counted down to −12 eV, or −17 for La 5d and Al 3p. A shell may have gaps between its marks, so its centre is a mean and needn't be a level. Weight in a distant band can pull a mark far out, and the centre too.", "Densities of states are of both spins, and are converged to about 5%, except beside narrow peaks and in dips. Those at the Fermi level are averaged over about 0.1 eV, so beside a steep edge they take in its tail.", "The rest of the states lies in shells that aren't named, such as most elements' outer s, or in no orbital, as between the atoms. Most metals' empty p shells aren't projected on, so their neighbours' counts and shares take in part of that weight.", "The d shell of La is wide enough to take in part of the neighbours' states, so its weight in the filled states and at the Fermi level can be too high.", "The f shell of La is empty in the free atom, so its count is mixed in from other states, and its weight in the filled states and at the Fermi level depends much on the projection."], "values": {"filled_shells": {"La 5d": {"electrons_per_atom": 2.3, "centre_eV": -1.4, "lower_mark_eV": -4.4, "upper_mark_eV": -0.3}, "La 4f": {"electrons_per_atom": 0.1, "centre_eV": -0.9, "lower_mark_eV": -2.9, "upper_mark_eV": -0.1}, "Al 3p": {"electrons_per_atom": 2.1, "centre_eV": -1.64, "lower_mark_eV": -4.5, "upper_mark_eV": -0.5}}, "states_at_the_fermi_level_per_eV_per_atom": 0.65, "mean_states_per_eV_per_atom_in_ranges_from_the_fermi_level": {"−1.5 to 0 eV": 0.95, "−0.3 to 0 eV": 0.78, "0 to 0.3 eV": 0.5, "0 to 1.5 eV": 0.97}, "shares_at_the_fermi_level_percent": {"La 5d": 63, "Al 3p": 21, "La 4f": 8, "the rest": 8}, "states_at_the_fermi_level_per_eV_per_atom_of_its_element": {"La 5d": 0.73, "La 4f": 0.093, "Al 3p": 0.31}}, "structure": {"cell": {"a": 10.777, "b": 5.148, "c": 10.175, "beta": 115.42}, "sites": [["La", "2a", 0, 0, 0], ["La", "4i", 0.3064, 0, 0.4217], ["La", "4i", 0.4061, 0, 0.1634], ["Al", "4i", 0.0172, 0, 0.6351], ["Al", "4i", 0.2812, 0, 0.8098]], "relaxed_in": "r²SCAN", "starting_structure": "a calculated one from the Alexandria database"}, "ground_state": {"method": "r²SCAN", "program": "our DFT code", "energy_above_hull_meV_per_atom": 39, "magnetic_order": "none"}, "notes_on_the_results": {"notes": ["Within 1.5 eV of the Fermi level the density of states, per eV and atom and averaged over about 0.1 eV, is highest (1.70) at the upper end of that range. Within 1.5 eV of the Fermi level it is lowest (0.43) at +0.20 eV."]}, "run_times": {"this_property": ["Our DFT code, r²SCAN single point with density of states (9 atoms, 8×8×8 k-mesh, 15×15×15 k-mesh for the density of states): 77 s on 16 vCPUs (AMD EPYC)."]}}